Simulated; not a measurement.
{"formula": "FePd4Au5", "space_group": "C2/m", "property": "Mössbauer parameters", "of": {"nucleus": "197Au"}, "method": {"name": "r²SCAN", "program": "dft", "known_error": "Those of linear gold(I) were 11 to 38% too small, and those of square-planar gold(III) up to 1.9 mm/s off, most of all where the measured one is near zero. These runs use the DFT code's usual PAW data, as the ground state did."}, "notes": ["The hyperfine field rests on the calculated magnetic order, leaves out its orbital and dipolar parts, which can be as large, and isn't given as a value. It has hardly been tested at this nucleus, and may be several times off.", "Spin–orbit coupling is left out, which can move the gradients at and beside Au. In our tests it moved some heavy elements' by next to nothing, and Bi's in Bi₂Se₃ by over half.", "The gradients are those of the magnetic state, whose order, uneven filling of the orbitals or slight distortion can give a site a gradient or an asymmetry that the structure's symmetry forbids.", "Where the asymmetry is near 1, the signs and Vzz's axis say little.", "The remaining notes are on the crystal's structure and ground state.", "r²SCAN puts the magnetic metals Cr, Fe and Co too low in energy beside many of their compounds, so one that has been made can seem unstable, most of all where that element is among its competing phases.", "r²SCAN can give a metal moments that are too large, or that the real one lacks, and can choose the wrong order."], "caution": "Some of these results are doubtful; see the notes after them.", "values": {"sites": {"Au1": {"isomer_shift_mm_per_s": null, "quadrupole_splitting_mm_per_s": -0.17, "Vzz_1e21_V_per_m2": -1.42, "asymmetry": 0.95, "Vzz_axis": "at 68° to its shortest bond (to Au)", "contact_hyperfine_field_T": null}, "Au2": {"isomer_shift_mm_per_s": null, "quadrupole_splitting_mm_per_s": 0.18, "Vzz_1e21_V_per_m2": 1.66, "asymmetry": 0.33, "Vzz_axis": "at 66° to its shortest bond (to Pd)", "contact_hyperfine_field_T": null}, "Au3": {"isomer_shift_mm_per_s": null, "quadrupole_splitting_mm_per_s": 0.82, "Vzz_1e21_V_per_m2": 6.98, "asymmetry": 0.83, "Vzz_axis": "at 56° to its shortest bond (to Pd)", "contact_hyperfine_field_T": null}}}, "structure": {"cell": {"a": 14.689, "b": 2.839, "c": 8.011, "beta": 106.57}, "sites": [["Fe", "2a", 0, 0, 0], ["Pd", "4i", 0.1982, 0, 0.0993], ["Pd", "4i", 0.4038, 0, 0.7173], ["Au", "2c", 0, 0, 0.5], ["Au", "4i", 0.201, 0, 0.6011], ["Au", "4i", 0.4011, 0, 0.1882]], "relaxed_in": "r²SCAN", "starting_structure": "a calculated one from the Alexandria database"}, "ground_state": {"method": "r²SCAN", "program": "dft", "energy_above_hull_meV_per_atom": 52, "magnetic_order": "ferromagnetic"}, "notes_on_the_results": {"notes": ["The parameters are for atoms at rest. Velocities are for the γ ray of 77.3 keV. The splitting has the sign of eQVzz, for the ground level's tabulated quadrupole moment Q of +547 mb (Stone, IAEA, INDC(NDS)-0833, 2021). A site's number counts its element's sites in the structure's order.", "At Au1 the isomer shift comes out as −0.19 mm/s.", "At Au1, a coarser mesh of k-points changes the quadrupole splitting by 0.01 mm/s.", "At Au1 the calculation gives a contact hyperfine field of +3.9 T, counted as positive along the crystal's net spin moment.", "At Au2 the isomer shift comes out as +0.10 mm/s.", "At Au2, a coarser mesh of k-points changes the quadrupole splitting by 0.01 mm/s.", "At Au2 the calculation gives a contact hyperfine field of −34.4 T, counted as positive along the crystal's net spin moment.", "At Au3 the isomer shift comes out as +0.79 mm/s.", "At Au3 the calculation gives a contact hyperfine field of −51.3 T, counted as positive along the crystal's net spin moment.", "By Löwdin's projections in the DFT code, Au1's d orbitals hold 9.75 electrons, and dxy + dx²−y² − (dxz + dyz)/2 − dz² is 0.00, with z along the axis of Vzz; Au2's d orbitals hold 9.75 electrons, and dxy + dx²−y² − (dxz + dyz)/2 − dz² is −0.01, with z along the axis of Vzz; Au3's d orbitals hold 9.72 electrons, and dxy + dx²−y² − (dxz + dyz)/2 − dz² is +0.01, with z along the axis of Vzz. These counts move charge from anions to cations, so they compare only between sites with like neighbours, and to about 0.03 electron. A positive imbalance makes Vzz more positive, but uneven p orbitals, which aren't counted, often outweigh it.", "The isomer shift is against a source in Pt, from the density at the nucleus by a straight line that is fitted to the measured shifts of 12 sites. It misses those by nearly a fifth of their range, so the shift isn't given as a value."]}, "run_times": {"this_property": ["r²SCAN single point with electric field gradients (10 atoms, 2,695 k-points, spin-polarised): 9.4 min on 16 vCPUs (Intel Xeon).", "r²SCAN single point with electric field gradients on a coarser k-mesh as a check (10 atoms, 1,344 k-points, spin-polarised): 3.1 min on 16 vCPUs (Intel Xeon).", "r²SCAN single point (10 atoms, 648 k-points, spin-polarised): 83 s on 16 vCPUs (AMD EPYC).", "Together these used 3.7 vCPU-hours."]}}